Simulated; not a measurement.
{"material": "CoGa₃ on c-BN(110)", "family": "contacts to nitride semiconductors", "design": {"semiconductor": "c-BN", "face": "(110)", "contact": "CoGa3"}, "name": "CoGa₃ on c-BN(110)", "semiconductor": "c-BN", "semiconductor_face": "(110)", "contact": "CoGa3", "contact_structure": "relaxed from COD 1536084", "contact_space_group": "P4_2/mnm", "spin": "none, so any magnetic order is left out", "terminating_element": null, "segregated_element": null, "method": "Periodic cells of alternating semiconductor and contact, each with two interfaces and its own orientation of the contact, which takes the strain. The learned potential PET-MAD chose each cell's endings and arrangement. Our DFT code then relaxed all but the semiconductor's middle in r²SCAN (PAW, 480 eV). A barrier joins r²SCAN's Fermi level to the bulk's HSE06 band edges through the electrostatic potential in that middle, with spin–orbit coupling in the valence edge. It and the interface energy are means of the cell's two interfaces. The interface energy is against the bulk semiconductor and the strained contact, whose strain energy is the learned potential's, at the chemical potentials given, which are in the middle of any range that is left free, and against the pure element for any added atoms. That with no reservoir has each cell at the potentials that favour it least, of those that the two crystals allow. A relaxation has settled once its forces are under 0.12 eV/Å and the next step promises under 0.03 eV, or once they are under 0.35 eV/Å and two steps have gained under 0.03 eV.", "check_against_measurements": {"summary": "This method failed its comparison with measurements on such contacts. Against published electron barriers of 13 contacts on GaN and AlN, it was 1.16 eV off (root mean square), though studies of n-type and p-type layers differ by more than that among themselves. Within one study, the difference between two contacts was 1.00 eV off, which is worse than the 0.42 eV of predicting none. AlGaN₂, BN, most compounds and interface energies are unchecked. That comparison came before the search was made to favour stoichiometric faces, and a rerun of most of its cases was still worse than predicting none. The calculated gaps of GaN and AlN are 3.15 and 5.61 eV, against a measured 3.43 (Liu et al., MRS Proceedings) and 6.02 (Physical Review B 82, 075208, 2010). So these values are this method's, and aren't known to be a real contact's.", "properties": {}}, "notes": ["every interface is clean and at 0 K; the search lets the outer 3 to 4 Å of each crystal mix, which for a reactive metal can take up most or all of the contact, as that may be only 11 Å thick", "the search is short and can miss the lowest arrangement, and the barriers have no image lowering or band bending", "the k-mesh is shifted to leave out the zone's centre, so states at a band's very edge aren't sampled; a negative barrier means that the Fermi level lies in the band, and its size is rough", "VASP supplied the band edges' small steps from the k-mesh to the true extrema, and the spin–orbit shift", "in choosing the cells, any more or less N than a stoichiometric face has was priced at whichever end of the semiconductor's range of chemical potentials favours it least"], "electron_barrier_eV": 2.7, "hole_barrier_eV": 3.08, "hse06_band_gap_eV": 5.78, "interface_energy_J_per_m2": 3.57, "interface_energy_with_no_reservoir_J_per_m2": 3.67, "values_are": "means over the cells", "cells_without_a_result": 0, "barrier_standard_error_eV": 0.19, "barrier_standard_error_is": "from the 0.27 eV by which such a contact's cells usually scatter", "chemical_potentials_against_the_elements_eV": {"B": -1.32, "N": -1.32, "Co": -0.39, "Ga": -0.13}, "cells": [{"contact_face": "(101)", "contact_strains_percent": [1.3, -0.5], "area_angstrom2": 55.4, "formula": "B90Co16Ga42N90", "electron_barrier_eV": 2.87, "hole_barrier_eV": 2.91, "interface_energy_J_per_m2": 3.49, "k_mesh": [4, 4, 1], "largest_force_eV_per_angstrom": 0.127, "relaxation_settled": true, "thickest_mixed_layer_angstrom": 0.0, "contact_atoms": 58, "contact_atoms_over_3.6_angstrom_from_the_semiconductors": 38, "structure_from_the_learned_potential": {"lattice_angstrom": [[5.11, 3.613, 0.0], [-5.11, 7.227, 0.0], [-4.225, 1.53, 36.139]], "species": ["Ga", "Ga", "Ga", "Ga", "Co", "Co", "Ga", "Ga", "Ga", "Ga", "Ga", "Ga", "Co", "Co", "N", "N", "N", "N", "N", "B", "B", "N", "B", "B", "B", "B", "B", "N", "N", "N", "B", "B", "N", "B", "N", "N", "B", "B", "N", "B", "N", "B", "N", "B", "N", "N", "B", "B", "N", "B", "N", "N", "B", "B", "N", "N", "B", "N", "B", "N", "B", "B", "N", "N", "N", "N", "N", "N", "B", "B", "B", "B", "B", "B", "N", "N", "N", "N", "N", "N", "B", "B", "B", "B", "B", "B", "N", "N", "N", "N", "N", "N", "B", "B", "B", "B", "B", "B", "N", "N", "N", "N", "N", "N", "B", "B", "B", "B", "B", "B", "N", "N", "N", "N", "N", "N", "B", "B", "B", "B", "B", "B", "N", "N", "N", "N", "N", "N", "B", "B", "B", "B", "B", "B", "B", "N", "B", "N", "B", "B", "B", "N", "N", "B", "N", "N", "N", "B", "N", "N", "B", "B", "N", "N", "N", "B", "B", "B", "B", "B", "B", "B", "N", "B", "B", "N", "N", "N", "N", "N", "N", "B", "B", "B", "B", "N", "N", "N", "B", "N", "B", "N", "B", "B", "B", "B", "B", "B", "N", "N", "N", "N", "N", "N", "Co", "Co", "Ga", "Ga", "Ga", "Ga", "Ga", "Ga", "Co", "Co", "Ga", "Ga", "Ga", "Ga", "Ga", "Ga", "Co", "Co", "Ga", "Ga", "Ga", "Ga", "Ga", "Ga", "Co", "Co", "Ga", "Ga", "Ga", "Ga", "Ga", "Ga", "Co", "Co", "Ga", "Ga", "Ga", "Ga", "Ga", "Ga", "Co", "Co", "Ga", "Ga"], "cartesian_positions_angstrom": [[3.458, 3.556, -12.929], [-1.807, 5.212, -12.891], [-1.012, 7.926, -12.418], [0.546, 3.607, -12.425], [-0.139, 9.966, -11.408], [-1.661, 3.489, -11.41], [1.93, 5.528, -10.854], [-3.315, 7.213, -10.641], [1.239, 8.132, -10.563], [2.816, 2.57, -10.474], [-0.439, 1.555, -10.421], [-0.997, 5.375, -10.102], [-1.148, 7.707, -10.072], [0.823, 3.693, -10.054], [3.849, 4.456, -8.318], [1.305, 8.075, -8.294], [1.257, 4.45, -8.263], [-1.284, 4.476, -8.24], [-3.837, 8.039, -8.23], [2.534, 3.71, -8.209], [-0.012, 7.342, -8.212], [-1.266, 8.125, -8.201], [-0.008, 3.663, -8.174], [-2.528, 7.358, -8.154], [-2.55, 3.775, -8.066], [0.006, 0.153, -8.058], [1.258, 5.426, -7.058], [2.559, 6.287, -7.068], [-0.004, 6.305, -7.066], [2.55, 2.693, -7.055], [-1.273, 1.793, -7.028], [-3.826, 5.424, -7.035], [-2.549, 6.297, -7.043], [1.283, 1.794, -7.025], [0.001, 9.913, -7.042], [-0.002, 2.662, -7.03], [-1.272, 5.427, -7.002], [-1.278, 9.053, -7.014], [1.274, 4.506, -5.761], [2.548, 3.61, -5.741], [1.278, 8.126, -5.75], [0.002, 7.228, -5.746], [3.827, 4.504, -5.743], [0.001, 3.599, -5.73], [-1.275, 8.129, -5.734], [-1.273, 4.506, -5.735], [-2.551, 7.23, -5.727], [-2.556, 3.62, -5.718], [1.278, 0.897, -5.729], [0.003, 0.006, -5.714], [2.556, 2.705, -4.475], [-2.55, 6.316, -4.474], [-3.828, 5.42, -4.462], [1.27, 5.414, -4.474], [2.548, 6.316, -4.48], [-0.001, 2.7, -4.47], [-1.276, 9.032, -4.459], [0.001, 6.324, -4.483], [-1.271, 5.419, -4.46], [0.001, 9.932, -4.475], [-1.281, 1.805, -4.463], [1.281, 1.806, -4.459], [1.278, 8.13, -3.194], [1.278, 0.903, -3.194], [3.832, 4.517, -3.194], [-1.278, 4.517, -3.194], [-1.278, 8.13, -3.194], [1.278, 4.517, -3.194], [-2.555, 7.227, -3.194], [2.555, 3.613, -3.194], [0.0, 3.613, -3.194], [0.0, 7.227, -3.194], [-5.11, 7.227, -3.194], [-2.555, 3.613, -3.194], [-2.555, 6.323, -1.916], [2.555, 2.71, -1.916], [0.0, 2.71, -1.916], [0.0, 6.323, -1.916], [0.0, 9.936, -1.916], [2.555, 6.323, -1.916], [-1.278, 9.033, -1.916], [-1.278, 1.807, -1.916], [1.278, 5.42, -1.916], [-3.832, 5.42, -1.916], [1.278, 1.807, -1.916], [-1.278, 5.42, -1.916], [-1.278, 8.13, -0.639], [3.832, 4.517, -0.639], [1.278, 4.517, -0.639], [1.278, 8.13, -0.639], [1.278, 0.903, -0.639], [-1.278, 4.517, -0.639], [-5.11, 7.227, -0.639], [0.0, 3.613, -0.639], [-2.555, 3.613, -0.639], [-2.555, 7.227, -0.639], [2.555, 3.613, -0.639], [0.0, 7.227, -0.639], [0.0, 9.936, 0.639], [0.0, 2.71, 0.639], [2.555, 6.323, 0.639], [-2.555, 6.323, 0.639], [2.555, 2.71, 0.639], [0.0, 6.323, 0.639], [1.278, 1.807, 0.639], [1.278, 5.42, 0.639], [-1.278, 5.42, 0.639], [-1.278, 9.033, 0.639], [-1.278, 1.807, 0.639], [-3.832, 5.42, 0.639], [1.278, 0.903, 1.916], [1.278, 4.517, 1.916], [-1.278, 4.517, 1.916], [-1.278, 8.13, 1.916], [3.832, 4.517, 1.916], [1.278, 8.13, 1.916], [2.555, 3.613, 1.916], [-2.555, 3.613, 1.916], [0.0, 7.227, 1.916], [-5.11, 7.227, 1.916], [0.0, 3.613, 1.916], [-2.555, 7.227, 1.916], [2.555, 2.71, 3.194], [2.555, 6.323, 3.194], [0.0, 6.323, 3.194], [0.0, 9.936, 3.194], [0.0, 2.71, 3.194], [-2.555, 6.323, 3.194], [-1.278, 1.807, 3.194], [-1.278, 5.42, 3.194], [-3.832, 5.42, 3.194], [1.278, 1.807, 3.194], [1.278, 5.42, 3.194], [-1.278, 9.033, 3.194], [0.002, 3.612, 4.46], [1.278, 4.509, 4.468], [-2.551, 3.608, 4.466], [3.837, 4.509, 4.465], [0.001, -0.008, 4.467], [2.56, 3.613, 4.462], [-2.558, 7.224, 4.466], [-1.278, 4.509, 4.465], [1.274, 0.895, 4.468], [0.002, 7.226, 4.468], [1.282, 8.12, 4.471], [-1.279, 8.119, 4.471], [0.004, 2.694, 5.732], [-1.28, 1.802, 5.728], [2.553, 2.701, 5.742], [2.55, 6.316, 5.75], [1.276, 5.417, 5.732], [-1.276, 5.414, 5.732], [-0.001, 9.923, 5.753], [-2.552, 6.312, 5.749], [-0.002, 6.314, 5.748], [1.284, 1.793, 5.736], [-1.279, 9.025, 5.738], [-3.832, 5.413, 5.739], [-0.001, 3.607, 6.968], [-2.557, 3.621, 6.988], [2.547, 3.602, 6.995], [-0.006, -0.004, 6.991], [3.821, 4.508, 7.005], [-0.008, 7.219, 7.009], [-2.55, 7.207, 7.01], [-1.276, 4.509, 7.02], [-3.83, 8.102, 7.012], [1.27, 4.512, 7.018], [-1.281, 8.119, 7.031], [1.27, 8.12, 7.032], [0.001, 2.669, 8.292], [-1.284, 1.793, 8.298], [-1.275, 5.41, 8.305], [1.278, 1.778, 8.301], [1.274, 5.432, 8.3], [2.554, 6.299, 8.314], [2.543, 2.667, 8.315], [-0.011, 6.289, 8.332], [-1.288, 9.034, 8.322], [-0.003, 9.896, 8.333], [-3.834, 5.409, 8.328], [-2.555, 6.274, 8.35], [0.01, 3.738, 9.308], [-0.009, 0.19, 9.326], [-2.541, 3.754, 9.359], [2.565, 3.732, 9.395], [-2.575, 7.351, 9.449], [-0.038, 7.299, 9.496], [3.826, 4.465, 9.516], [1.28, 4.454, 9.526], [-1.3, 8.08, 9.526], [-3.858, 8.077, 9.546], [-1.246, 4.409, 9.58], [1.288, 8.05, 9.593], [-1.316, 7.532, 11.392], [1.925, 4.43, 11.413], [-0.346, 5.408, 11.535], [0.929, 8.294, 11.676], [3.446, 2.589, 11.916], [0.624, 2.57, 12.008], [-3.667, 7.276, 12.377], [2.955, 6.576, 12.417], [-2.293, 5.356, 12.899], [4.326, 4.599, 12.921], [-1.249, 7.382, 13.788], [2.096, 4.396, 13.842], [-0.7, 4.637, 14.365], [-0.627, 10.126, 14.441], [0.032, 2.02, 14.838], [-3.53, 4.931, 14.807], [0.98, 4.036, 15.882], [-0.614, 8.307, 15.881], [2.347, 2.035, 16.184], [0.807, 6.368, 16.186], [3.124, 4.727, 16.55], [-2.0, 6.526, 16.519], [-4.758, 6.712, 16.993], [-1.231, 3.796, 16.972], [-3.36, 4.755, 17.275], [0.144, 1.82, 17.28], [1.095, 3.845, 18.308], [-0.479, 8.15, 18.301], [1.797, 6.613, 18.808], [-3.319, 8.419, 18.804], [-2.602, 5.76, 19.26], [-1.046, 1.458, 19.277], [-1.656, 7.785, 20.3], [1.846, 4.831, 20.311], [-0.292, 5.782, 20.593], [3.268, 2.884, 20.603], [0.492, 8.454, 21.0], [0.492, 3.039, 21.037], [-2.289, 3.222, 21.43], [-3.871, 7.524, 21.406], [-0.895, 1.264, 21.699], [-2.493, 5.558, 21.681], [-1.53, 7.646, 22.714], [1.963, 4.673, 22.759]]}, "structure_relaxed_in_r2scan": {"lattice_angstrom": [[5.11, 3.613, 0.0], [-5.11, 7.227, 0.0], [-4.331, 1.164, 36.096]], "species": ["Ga", "Ga", "Ga", "Ga", "Co", "Co", "Ga", "Ga", "Ga", "Ga", "Ga", "Ga", "Co", "Co", "N", "N", "N", "N", "N", "B", "B", "N", "B", "B", "B", "B", "B", "N", "N", "N", "B", "B", "N", "B", "N", "N", "B", "B", "N", "B", "N", "B", "N", "B", "N", "N", "B", "B", "N", "B", "N", "N", "B", "B", "N", "N", "B", "N", "B", "N", "B", "B", "N", "N", "N", "N", "N", "N", "B", "B", "B", "B", "B", "B", "N", "N", "N", "N", "N", "N", "B", "B", "B", "B", "B", "B", "N", "N", "N", "N", "N", "N", "B", "B", "B", "B", "B", "B", "N", "N", "N", "N", "N", "N", "B", "B", "B", "B", "B", "B", "N", "N", "N", "N", "N", "N", "B", "B", "B", "B", "B", "B", "N", "N", "N", "N", "N", "N", "B", "B", "B", "B", "B", "B", "B", "N", "B", "N", "B", "B", "B", "N", "N", "B", "N", "N", "N", "B", "N", "N", "B", "B", "N", "N", "N", "B", "B", "B", "B", "B", "B", "B", "N", "B", "B", "N", "N", "N", "N", "N", "N", "B", "B", "B", "B", "N", "N", "N", "B", "N", "B", "N", "B", "B", "B", "B", "B", "B", "N", "N", "N", "N", "N", "N", "Co", "Co", "Ga", "Ga", "Ga", "Ga", "Ga", "Ga", "Co", "Co", "Ga", "Ga", "Ga", "Ga", "Ga", "Ga", "Co", "Co", "Ga", "Ga", "Ga", "Ga", "Ga", "Ga", "Co", "Co", "Ga", "Ga", "Ga", "Ga", "Ga", "Ga", "Co", "Co", "Ga", "Ga", "Ga", "Ga", "Ga", "Ga", "Co", "Co", "Ga", "Ga"], "cartesian_positions_angstrom": [[3.438, 3.749, -12.813], [-1.845, 5.406, -12.746], [-0.972, 8.045, -12.398], [0.542, 3.696, -12.379], [-0.118, 10.06, -11.432], [-1.67, 3.567, -11.414], [1.911, 5.628, -10.812], [-3.35, 7.372, -10.593], [1.235, 8.239, -10.54], [2.919, 2.604, -10.383], [-0.466, 1.688, -10.327], [-0.931, 5.398, -10.08], [-1.128, 7.692, -10.08], [0.904, 3.706, -10.046], [3.853, 4.472, -8.321], [1.302, 8.086, -8.296], [1.256, 4.479, -8.25], [-1.283, 4.474, -8.247], [-3.836, 8.052, -8.237], [2.519, 3.702, -8.27], [-0.025, 7.333, -8.245], [-1.272, 8.132, -8.197], [0.006, 3.66, -8.206], [-2.526, 7.355, -8.175], [-2.553, 3.787, -8.07], [0.012, 0.155, -8.064], [1.256, 5.441, -7.073], [2.556, 6.306, -7.051], [-0.008, 6.315, -7.052], [2.546, 2.71, -7.051], [-1.274, 1.802, -7.058], [-3.82, 5.43, -7.056], [-2.543, 6.305, -7.042], [1.281, 1.812, -7.046], [0.004, 9.925, -7.026], [-0.003, 2.681, -7.031], [-1.273, 5.425, -7.024], [-1.284, 9.073, -7.039], [1.269, 4.517, -5.757], [2.543, 3.617, -5.756], [1.28, 8.132, -5.75], [-0.003, 7.233, -5.755], [3.827, 4.514, -5.75], [-0.001, 3.607, -5.742], [-1.277, 8.138, -5.74], [-1.278, 4.512, -5.735], [-2.548, 7.233, -5.74], [-2.556, 3.618, -5.726], [1.283, 0.903, -5.733], [0.004, 0.012, -5.72], [2.552, 2.711, -4.471], [-2.551, 6.322, -4.471], [-3.83, 5.42, -4.471], [1.273, 5.415, -4.48], [2.552, 6.32, -4.472], [-0.001, 2.706, -4.467], [-1.28, 9.034, -4.471], [-0.0, 6.324, -4.475], [-1.274, 5.418, -4.469], [0.001, 9.936, -4.468], [-1.279, 1.804, -4.474], [1.279, 1.806, -4.469], [1.278, 8.13, -3.194], [1.278, 0.903, -3.194], [3.832, 4.517, -3.194], [-1.278, 4.517, -3.194], [-1.278, 8.13, -3.194], [1.278, 4.517, -3.194], [-2.555, 7.227, -3.194], [2.555, 3.613, -3.194], [0.0, 3.613, -3.194], [0.0, 7.227, -3.194], [-5.11, 7.227, -3.194], [-2.555, 3.613, -3.194], [-2.555, 6.323, -1.916], [2.555, 2.71, -1.916], [0.0, 2.71, -1.916], [0.0, 6.323, -1.916], [0.0, 9.936, -1.916], [2.555, 6.323, -1.916], [-1.278, 9.033, -1.916], [-1.278, 1.807, -1.916], [1.278, 5.42, -1.916], [-3.832, 5.42, -1.916], [1.278, 1.807, -1.916], [-1.278, 5.42, -1.916], [-1.278, 8.13, -0.639], [3.832, 4.517, -0.639], [1.278, 4.517, -0.639], [1.278, 8.13, -0.639], [1.278, 0.903, -0.639], [-1.278, 4.517, -0.639], [-5.11, 7.227, -0.639], [0.0, 3.613, -0.639], [-2.555, 3.613, -0.639], [-2.555, 7.227, -0.639], [2.555, 3.613, -0.639], [0.0, 7.227, -0.639], [0.0, 9.936, 0.639], [0.0, 2.71, 0.639], [2.555, 6.323, 0.639], [-2.555, 6.323, 0.639], [2.555, 2.71, 0.639], [0.0, 6.323, 0.639], [1.278, 1.807, 0.639], [1.278, 5.42, 0.639], [-1.278, 5.42, 0.639], [-1.278, 9.033, 0.639], [-1.278, 1.807, 0.639], [-3.832, 5.42, 0.639], [1.278, 0.903, 1.916], [1.278, 4.517, 1.916], [-1.278, 4.517, 1.916], [-1.278, 8.13, 1.916], [3.832, 4.517, 1.916], [1.278, 8.13, 1.916], [2.555, 3.613, 1.916], [-2.555, 3.613, 1.916], [0.0, 7.227, 1.916], [-5.11, 7.227, 1.916], [0.0, 3.613, 1.916], [-2.555, 7.227, 1.916], [2.555, 2.71, 3.194], [2.555, 6.323, 3.194], [0.0, 6.323, 3.194], [0.0, 9.936, 3.194], [0.0, 2.71, 3.194], [-2.555, 6.323, 3.194], [-1.278, 1.807, 3.194], [-1.278, 5.42, 3.194], [-3.832, 5.42, 3.194], [1.278, 1.807, 3.194], [1.278, 5.42, 3.194], [-1.278, 9.033, 3.194], [0.002, 3.616, 4.466], [1.278, 4.519, 4.468], [-2.555, 3.616, 4.466], [3.832, 4.518, 4.464], [-0.002, -0.0, 4.465], [2.555, 3.614, 4.469], [-2.557, 7.226, 4.472], [-1.277, 4.519, 4.47], [1.276, 0.903, 4.47], [-0.003, 7.227, 4.47], [1.275, 8.13, 4.472], [-1.28, 8.129, 4.473], [0.005, 2.714, 5.742], [-1.274, 1.81, 5.737], [2.555, 2.713, 5.751], [2.558, 6.329, 5.74], [1.28, 5.425, 5.744], [-1.276, 5.425, 5.748], [-0.001, 9.935, 5.747], [-2.556, 6.32, 5.753], [-0.001, 6.327, 5.75], [1.283, 1.808, 5.745], [-1.284, 9.031, 5.754], [-3.835, 5.418, 5.753], [0.012, 3.63, 7.012], [-2.554, 3.629, 6.998], [2.556, 3.624, 7.027], [-0.001, 0.011, 6.993], [3.836, 4.528, 7.0], [-0.013, 7.234, 7.028], [-2.558, 7.221, 7.036], [-1.276, 4.524, 7.019], [-3.829, 8.13, 7.02], [1.284, 4.535, 7.015], [-1.287, 8.129, 7.035], [1.271, 8.131, 7.033], [0.027, 2.708, 8.294], [-1.259, 1.83, 8.304], [-1.278, 5.422, 8.326], [1.288, 1.821, 8.312], [1.282, 5.464, 8.317], [2.564, 6.335, 8.302], [2.554, 2.708, 8.329], [-0.018, 6.312, 8.322], [-1.302, 9.058, 8.344], [-0.004, 9.916, 8.324], [-3.834, 5.421, 8.35], [-2.564, 6.298, 8.354], [0.072, 3.704, 9.466], [-0.018, 0.2, 9.301], [-2.548, 3.776, 9.367], [2.579, 3.755, 9.511], [-2.571, 7.323, 9.54], [-0.056, 7.305, 9.5], [3.868, 4.521, 9.5], [1.309, 4.525, 9.476], [-1.307, 8.099, 9.528], [-3.876, 8.102, 9.557], [-1.248, 4.434, 9.567], [1.271, 8.049, 9.594], [-1.465, 7.392, 11.371], [1.541, 4.07, 11.362], [-0.561, 5.238, 11.433], [0.796, 7.974, 11.77], [3.201, 2.425, 11.755], [0.465, 1.978, 11.351], [-3.751, 6.99, 12.385], [2.89, 6.272, 12.385], [-2.432, 5.084, 12.9], [4.212, 4.33, 12.835], [-1.362, 7.097, 13.735], [1.962, 4.044, 13.696], [-0.659, 4.301, 14.091], [-0.706, 9.774, 14.252], [-0.056, 1.754, 14.723], [-3.615, 4.636, 14.797], [0.875, 3.791, 15.809], [-0.741, 8.058, 15.835], [2.253, 1.826, 16.144], [0.622, 6.095, 16.178], [3.007, 4.537, 16.408], [-2.156, 6.3, 16.432], [-4.928, 6.466, 16.934], [-1.327, 3.59, 16.88], [-3.474, 4.507, 17.227], [0.027, 1.577, 17.203], [0.981, 3.601, 18.254], [-0.588, 7.928, 18.274], [1.706, 6.35, 18.756], [-3.422, 8.161, 18.742], [-2.68, 5.479, 19.215], [-1.139, 1.168, 19.204], [-1.759, 7.501, 20.264], [1.769, 4.554, 20.261], [-0.393, 5.47, 20.561], [3.23, 2.61, 20.562], [0.403, 8.13, 21.004], [0.439, 2.748, 21.008], [-2.336, 2.956, 21.361], [-3.989, 7.205, 21.336], [-0.972, 0.996, 21.671], [-2.595, 5.265, 21.672], [-1.652, 7.402, 22.682], [1.858, 4.405, 22.713]]}}, {"contact_face": "(110)", "contact_strains_percent": [1.3, -2.2], "area_angstrom2": 55.4, "formula": "B96Co14Ga38N96", "electron_barrier_eV": 2.54, "hole_barrier_eV": 3.24, "interface_energy_J_per_m2": 3.65, "k_mesh": [4, 4, 1], "largest_force_eV_per_angstrom": 0.215, "relaxation_settled": true, "thickest_mixed_layer_angstrom": 0.0, "contact_atoms": 52, "contact_atoms_over_3.6_angstrom_from_the_semiconductors": 34, "structure_from_the_learned_potential": {"lattice_angstrom": [[5.11, 3.613, 0.0], [-5.11, 7.227, 0.0], [-1.279, -1.792, 35.544]], "species": ["Ga", "Ga", "Co", "Ga", "Ga", "Ga", "Ga", "Co", "Ga", "Ga", "Ga", "Ga", "Co", "Ga", "Co", "N", "N", "N", "N", "B", "N", "B", "N", "B", "B", "B", "B", "B", "N", "N", "N", "N", "B", "N", "B", "B", "N", "B", "B", "N", "N", "N", "N", "N", "N", "B", "B", "B", "B", "B", "B", "N", "B", "B", "B", "N", "B", "B", "N", "B", "N", "N", "N", "B", "N", "N", "N", "B", "N", "N", "B", "B", "B", "B", "N", "N", "N", "N", "N", "N", "N", "B", "B", "B", "B", "B", "B", "N", "N", "N", "N", "N", "N", "B", "B", "B", "B", "B", "B", "N", "N", "N", "N", "N", "N", "B", "B", "B", "B", "B", "B", "N", "N", "N", "N", "N", "N", "B", "B", "B", "B", "B", "B", "N", "N", "N", "N", "N", "N", "B", "B", "B", "B", "B", "B", "N", "N", "N", "N", "N", "N", "B", "B", "B", "B", "B", "B", "N", "N", "B", "B", "N", "N", "B", "N", "N", "B", "B", "B", "B", "N", "N", "N", "N", "N", "B", "B", "B", "B", "N", "B", "B", "B", "B", "B", "B", "N", "B", "N", "N", "N", "N", "N", "B", "B", "N", "B", "N", "B", "N", "N", "B", "N", "B", "N", "B", "B", "B", "B", "N", "B", "B", "N", "N", "N", "N", "N", "Co", "Ga", "Co", "Ga", "Ga", "Ga", "Ga", "Co", "Ga", "Ga", "Ga", "Ga", "Co", "Ga", "Ga", "Ga", "Ga", "Ga", "Co", "Co", "Ga", "Ga", "Ga", "Co", "Ga", "Ga", "Ga", "Ga", "Co", "Ga", "Ga", "Ga", "Ga", "Ga", "Co", "Co", "Ga"], "cartesian_positions_angstrom": [[-2.66, 3.925, -14.328], [-0.115, 5.811, -14.264], [1.157, 1.16, -14.168], [-0.147, 3.038, -13.611], [-0.038, 8.478, -13.477], [2.272, 4.814, -13.346], [-3.14, 6.384, -12.744], [-1.33, 4.793, -12.594], [2.596, 2.074, -12.554], [-0.295, 0.566, -12.371], [2.75, 6.644, -11.486], [-0.731, 6.894, -11.412], [-0.42, 9.289, -11.375], [0.394, 3.998, -11.217], [2.733, 4.083, -11.16], [0.015, 2.643, -9.597], [2.559, 2.71, -9.582], [-0.021, 6.223, -9.581], [0.021, 9.874, -9.555], [3.806, 5.431, -9.538], [-2.552, 6.238, -9.545], [1.319, 5.416, -9.543], [2.559, 6.308, -9.523], [-1.265, 9.111, -9.494], [-3.833, 5.542, -9.393], [1.299, 1.991, -9.34], [-1.304, 5.53, -9.325], [-0.001, 0.005, -8.334], [1.291, 0.888, -8.343], [1.275, 8.078, -8.331], [-1.278, 8.089, -8.333], [3.838, 4.493, -8.312], [-2.547, 7.214, -8.316], [-1.278, 4.457, -8.304], [0.003, 7.201, -8.317], [2.55, 7.214, -8.292], [1.287, 4.482, -8.293], [0.007, 3.599, -8.277], [2.569, 3.611, -8.282], [0.008, 9.927, -7.042], [2.557, 6.32, -7.023], [-0.003, 6.312, -7.028], [0.01, 2.698, -7.02], [-2.559, 6.309, -7.026], [2.566, 2.701, -7.025], [-1.274, 1.805, -7.008], [-1.268, 9.025, -7.02], [1.283, 5.416, -7.004], [-3.837, 5.413, -7.009], [1.29, 1.81, -6.991], [-1.275, 5.419, -6.984], [1.282, 8.126, -5.753], [0.012, -0.007, -5.754], [2.558, 7.221, -5.739], [0.009, 7.224, -5.75], [3.844, 4.51, -5.745], [0.01, 3.612, -5.733], [-2.541, 7.22, -5.743], [1.289, 0.899, -5.75], [2.568, 3.605, -5.737], [-1.272, 4.511, -5.743], [-1.264, 8.127, -5.756], [1.288, 4.508, -5.742], [-3.831, 5.416, -4.466], [0.003, 9.933, -4.48], [0.006, 2.703, -4.472], [-2.553, 6.314, -4.473], [-1.27, 1.805, -4.463], [0.004, 6.322, -4.479], [2.564, 6.318, -4.472], [-1.272, 5.419, -4.459], [1.285, 5.421, -4.467], [1.284, 1.805, -4.462], [-1.267, 9.026, -4.469], [2.564, 2.699, -4.471], [1.278, 8.13, -3.194], [1.278, 0.903, -3.194], [3.832, 4.517, -3.194], [-1.278, 4.517, -3.194], [-1.278, 8.13, -3.194], [1.278, 4.517, -3.194], [-2.555, 7.227, -3.194], [2.555, 3.613, -3.194], [0.0, 3.613, -3.194], [0.0, 7.227, -3.194], [-5.11, 7.227, -3.194], [-2.555, 3.613, -3.194], [-2.555, 6.323, -1.916], [2.555, 2.71, -1.916], [0.0, 2.71, -1.916], [0.0, 6.323, -1.916], [0.0, 9.936, -1.916], [2.555, 6.323, -1.916], [-1.278, 9.033, -1.916], [-1.278, 1.807, -1.916], [1.278, 5.42, -1.916], [-3.832, 5.42, -1.916], [1.278, 1.807, -1.916], [-1.278, 5.42, -1.916], [-1.278, 8.13, -0.639], [3.832, 4.517, -0.639], [1.278, 4.517, -0.639], [1.278, 8.13, -0.639], [1.278, 0.903, -0.639], [-1.278, 4.517, -0.639], [-5.11, 7.227, -0.639], [0.0, 3.613, -0.639], [-2.555, 3.613, -0.639], [-2.555, 7.227, -0.639], [2.555, 3.613, -0.639], [0.0, 7.227, -0.639], [0.0, 9.936, 0.639], [0.0, 2.71, 0.639], [2.555, 6.323, 0.639], [-2.555, 6.323, 0.639], [2.555, 2.71, 0.639], [0.0, 6.323, 0.639], [1.278, 1.807, 0.639], [1.278, 5.42, 0.639], [-1.278, 5.42, 0.639], [-1.278, 9.033, 0.639], [-1.278, 1.807, 0.639], [-3.832, 5.42, 0.639], [1.278, 0.903, 1.916], [1.278, 4.517, 1.916], [-1.278, 4.517, 1.916], [-1.278, 8.13, 1.916], [3.832, 4.517, 1.916], [1.278, 8.13, 1.916], [2.555, 3.613, 1.916], [-2.555, 3.613, 1.916], [0.0, 7.227, 1.916], [-5.11, 7.227, 1.916], [0.0, 3.613, 1.916], [-2.555, 7.227, 1.916], [2.555, 2.71, 3.194], [2.555, 6.323, 3.194], [0.0, 6.323, 3.194], [0.0, 9.936, 3.194], [0.0, 2.71, 3.194], [-2.555, 6.323, 3.194], [-1.278, 1.807, 3.194], [-1.278, 5.42, 3.194], [-3.832, 5.42, 3.194], [1.278, 1.807, 3.194], [1.278, 5.42, 3.194], [-1.278, 9.033, 3.194], [-1.277, 4.512, 4.471], [1.275, 0.9, 4.475], [-2.554, 3.614, 4.463], [-2.556, 7.228, 4.464], [-1.28, 8.126, 4.471], [1.277, 8.123, 4.474], [-0.001, 3.611, 4.464], [1.27, 4.512, 4.476], [3.824, 4.511, 4.474], [2.546, 3.614, 4.467], [-0.003, 0.005, 4.458], [-0.003, 7.225, 4.468], [-1.283, 1.803, 5.743], [-0.006, 2.708, 5.748], [-2.56, 6.326, 5.745], [2.545, 2.708, 5.752], [-0.007, 9.936, 5.742], [2.548, 6.318, 5.745], [-1.286, 9.03, 5.736], [-3.833, 5.422, 5.736], [1.27, 1.808, 5.74], [-1.286, 5.415, 5.737], [-0.01, 6.318, 5.752], [1.271, 5.415, 5.747], [-0.004, 0.008, 6.983], [-2.551, 3.619, 6.984], [2.546, 3.62, 7.002], [-0.004, 3.607, 7.014], [-2.565, 7.234, 7.007], [3.825, 4.51, 7.023], [-0.005, 7.231, 7.011], [-1.286, 8.129, 7.016], [-1.276, 4.512, 7.024], [1.28, 8.121, 7.022], [1.265, 0.91, 7.028], [1.271, 4.514, 7.042], [-1.281, 5.428, 8.278], [-3.833, 5.414, 8.278], [-2.56, 6.305, 8.293], [-1.291, 9.023, 8.292], [-0.008, 9.892, 8.309], [-1.267, 1.806, 8.308], [-0.006, 6.304, 8.314], [-0.008, 2.686, 8.331], [1.272, 1.807, 8.314], [2.548, 2.676, 8.327], [1.266, 5.429, 8.339], [2.562, 6.31, 8.341], [-0.022, 0.124, 9.326], [-2.535, 3.804, 9.341], [2.558, 3.75, 9.391], [0.009, 3.702, 9.492], [-1.287, 8.123, 9.529], [-0.035, 7.256, 9.535], [-2.525, 7.236, 9.541], [3.842, 4.444, 9.537], [1.299, 4.456, 9.552], [-3.857, 8.051, 9.57], [-1.276, 4.527, 9.58], [1.292, 8.071, 9.596], [-1.104, 5.908, 11.148], [-3.443, 5.82, 11.21], [0.85, 3.877, 11.369], [0.554, 1.484, 11.407], [-1.089, 8.474, 11.481], [0.97, 5.992, 12.371], [-1.246, 3.898, 12.543], [-0.056, 10.232, 12.589], [3.247, 4.598, 12.739], [-1.561, 6.636, 13.341], [1.23, 3.076, 13.479], [1.129, 8.47, 13.6], [2.429, 6.589, 14.157], [-3.946, 7.63, 14.26], [-1.387, 9.36, 14.32], [0.433, 6.746, 15.566], [2.092, 4.632, 15.541], [-2.146, 4.94, 15.584], [-1.854, 7.292, 15.575], [1.66, 2.303, 15.616], [-0.676, 2.666, 15.454], [-3.863, 7.532, 16.942], [-1.438, 9.255, 16.97], [2.478, 6.591, 16.926], [1.195, 8.404, 17.752], [-1.394, 6.618, 17.774], [3.749, 4.791, 17.789], [1.166, 2.998, 17.772], [-0.079, 10.204, 18.609], [1.114, 5.641, 18.564], [-1.305, 3.922, 18.594], [2.989, 3.131, 19.972], [-0.458, 8.246, 19.999], [0.408, 1.328, 19.952], [0.702, 3.68, 19.963], [-0.893, 5.917, 19.925], [-3.229, 6.28, 20.087]]}, "structure_relaxed_in_r2scan": {"lattice_angstrom": [[5.11, 3.613, 0.0], [-5.11, 7.227, 0.0], [-1.277, -1.805, 35.532]], "species": ["Ga", "Ga", "Co", "Ga", "Ga", "Ga", "Ga", "Co", "Ga", "Ga", "Ga", "Ga", "Co", "Ga", "Co", "N", "N", "N", "N", "B", "N", "B", "N", "B", "B", "B", "B", "B", "N", "N", "N", "N", "B", "N", "B", "B", "N", "B", "B", "N", "N", "N", "N", "N", "N", "B", "B", "B", "B", "B", "B", "N", "B", "B", "B", "N", "B", "B", "N", "B", "N", "N", "N", "B", "N", "N", "N", "B", "N", "N", "B", "B", "B", "B", "N", "N", "N", "N", "N", "N", "N", "B", "B", "B", "B", "B", "B", "N", "N", "N", "N", "N", "N", "B", "B", "B", "B", "B", "B", "N", "N", "N", "N", "N", "N", "B", "B", "B", "B", "B", "B", "N", "N", "N", "N", "N", "N", "B", "B", "B", "B", "B", "B", "N", "N", "N", "N", "N", "N", "B", "B", "B", "B", "B", "B", "N", "N", "N", "N", "N", "N", "B", "B", "B", "B", "B", "B", "N", "N", "B", "B", "N", "N", "B", "N", "N", "B", "B", "B", "B", "N", "N", "N", "N", "N", "B", "B", "B", "B", "N", "B", "B", "B", "B", "B", "B", "N", "B", "N", "N", "N", "N", "N", "B", "B", "N", "B", "N", "B", "N", "N", "B", "N", "B", "N", "B", "B", "B", "B", "N", "B", "B", "N", "N", "N", "N", "N", "Co", "Ga", "Co", "Ga", "Ga", "Ga", "Ga", "Co", "Ga", "Ga", "Ga", "Ga", "Co", "Ga", "Ga", "Ga", "Ga", "Ga", "Co", "Co", "Ga", "Ga", "Ga", "Co", "Ga", "Ga", "Ga", "Ga", "Co", "Ga", "Ga", "Ga", "Ga", "Ga", "Co", "Co", "Ga"], "cartesian_positions_angstrom": [[-2.627, 4.031, -14.364], [-0.18, 5.817, -14.31], [1.146, 1.193, -14.098], [-0.163, 3.096, -13.648], [-0.066, 8.404, -13.451], [2.202, 4.902, -13.325], [-3.212, 6.381, -12.726], [-1.341, 4.859, -12.557], [2.608, 2.153, -12.556], [-0.339, 0.582, -12.368], [2.804, 6.718, -11.458], [-0.878, 6.968, -11.34], [-0.403, 9.305, -11.392], [0.393, 4.073, -11.21], [2.721, 4.15, -11.138], [0.013, 2.66, -9.615], [2.562, 2.726, -9.576], [-0.026, 6.252, -9.55], [0.016, 9.891, -9.54], [3.785, 5.413, -9.599], [-2.547, 6.271, -9.541], [1.311, 5.438, -9.558], [2.547, 6.331, -9.516], [-1.264, 9.107, -9.533], [-3.835, 5.57, -9.406], [1.295, 2.018, -9.352], [-1.303, 5.534, -9.354], [-0.01, 0.028, -8.355], [1.288, 0.916, -8.331], [1.274, 8.111, -8.324], [-1.282, 8.109, -8.324], [3.833, 4.513, -8.313], [-2.548, 7.236, -8.326], [-1.279, 4.478, -8.306], [-0.001, 7.227, -8.322], [2.544, 7.223, -8.306], [1.28, 4.506, -8.293], [0.007, 3.606, -8.309], [2.564, 3.632, -8.296], [0.003, 9.942, -7.033], [2.552, 6.321, -7.014], [-0.001, 6.319, -7.02], [0.004, 2.707, -7.021], [-2.559, 6.324, -7.016], [2.562, 2.708, -7.018], [-1.279, 1.807, -7.028], [-1.271, 9.032, -7.028], [1.278, 5.418, -7.018], [-3.839, 5.426, -7.017], [1.284, 1.819, -6.998], [-1.277, 5.426, -6.998], [1.277, 8.126, -5.752], [-0.003, -0.0, -5.755], [2.557, 7.222, -5.748], [-0.002, 7.225, -5.751], [3.832, 4.518, -5.745], [0.002, 3.611, -5.743], [-2.552, 7.226, -5.746], [1.278, 0.903, -5.746], [2.559, 3.61, -5.744], [-1.275, 4.516, -5.741], [-1.274, 8.13, -5.746], [1.278, 4.513, -5.742], [-3.832, 5.418, -4.472], [0.004, 9.937, -4.474], [-0.002, 2.709, -4.468], [-2.556, 6.324, -4.467], [-1.28, 1.808, -4.468], [0.001, 6.326, -4.47], [2.554, 6.326, -4.469], [-1.277, 5.424, -4.465], [1.278, 5.421, -4.468], [1.278, 1.812, -4.465], [-1.272, 9.034, -4.469], [2.56, 2.709, -4.468], [1.278, 8.13, -3.194], [1.278, 0.903, -3.194], [3.832, 4.517, -3.194], [-1.278, 4.517, -3.194], [-1.278, 8.13, -3.194], [1.278, 4.517, -3.194], [-2.555, 7.227, -3.194], [2.555, 3.613, -3.194], [0.0, 3.613, -3.194], [0.0, 7.227, -3.194], [-5.11, 7.227, -3.194], [-2.555, 3.613, -3.194], [-2.555, 6.323, -1.916], [2.555, 2.71, -1.916], [0.0, 2.71, -1.916], [0.0, 6.323, -1.916], [0.0, 9.936, -1.916], [2.555, 6.323, -1.916], [-1.278, 9.033, -1.916], [-1.278, 1.807, -1.916], [1.278, 5.42, -1.916], [-3.832, 5.42, -1.916], [1.278, 1.807, -1.916], [-1.278, 5.42, -1.916], [-1.278, 8.13, -0.639], [3.832, 4.517, -0.639], [1.278, 4.517, -0.639], [1.278, 8.13, -0.639], [1.278, 0.903, -0.639], [-1.278, 4.517, -0.639], [-5.11, 7.227, -0.639], [0.0, 3.613, -0.639], [-2.555, 3.613, -0.639], [-2.555, 7.227, -0.639], [2.555, 3.613, -0.639], [0.0, 7.227, -0.639], [0.0, 9.936, 0.639], [0.0, 2.71, 0.639], [2.555, 6.323, 0.639], [-2.555, 6.323, 0.639], [2.555, 2.71, 0.639], [0.0, 6.323, 0.639], [1.278, 1.807, 0.639], [1.278, 5.42, 0.639], [-1.278, 5.42, 0.639], [-1.278, 9.033, 0.639], [-1.278, 1.807, 0.639], [-3.832, 5.42, 0.639], [1.278, 0.903, 1.916], [1.278, 4.517, 1.916], [-1.278, 4.517, 1.916], [-1.278, 8.13, 1.916], [3.832, 4.517, 1.916], [1.278, 8.13, 1.916], [2.555, 3.613, 1.916], [-2.555, 3.613, 1.916], [0.0, 7.227, 1.916], [-5.11, 7.227, 1.916], [0.0, 3.613, 1.916], [-2.555, 7.227, 1.916], [2.555, 2.71, 3.194], [2.555, 6.323, 3.194], [0.0, 6.323, 3.194], [0.0, 9.936, 3.194], [0.0, 2.71, 3.194], [-2.555, 6.323, 3.194], [-1.278, 1.807, 3.194], [-1.278, 5.42, 3.194], [-3.832, 5.42, 3.194], [1.278, 1.807, 3.194], [1.278, 5.42, 3.194], [-1.278, 9.033, 3.194], [-1.272, 4.514, 4.467], [1.28, 0.903, 4.47], [-2.554, 3.617, 4.466], [-2.551, 7.226, 4.469], [-1.276, 8.132, 4.467], [1.277, 8.13, 4.469], [0.004, 3.611, 4.472], [1.278, 4.517, 4.472], [3.832, 4.514, 4.465], [2.553, 3.613, 4.47], [0.002, 0.002, 4.466], [-0.0, 7.229, 4.468], [-1.272, 1.805, 5.742], [0.004, 2.71, 5.752], [-2.551, 6.317, 5.742], [2.556, 2.708, 5.75], [0.002, 9.932, 5.741], [2.558, 6.321, 5.745], [-1.277, 9.027, 5.748], [-3.829, 5.418, 5.744], [1.278, 1.805, 5.75], [-1.268, 5.418, 5.742], [0.004, 6.326, 5.744], [1.276, 5.418, 5.754], [0.001, 0.004, 6.997], [-2.547, 3.623, 6.998], [2.554, 3.622, 7.016], [0.01, 3.615, 7.033], [-2.552, 7.224, 7.017], [3.834, 4.52, 7.014], [0.003, 7.224, 7.03], [-1.276, 8.126, 7.014], [-1.27, 4.514, 7.015], [1.283, 8.127, 7.022], [1.278, 0.898, 7.02], [1.286, 4.523, 7.035], [-1.27, 5.435, 8.297], [-3.825, 5.412, 8.308], [-2.554, 6.312, 8.289], [-1.288, 9.027, 8.307], [-0.0, 9.896, 8.303], [-1.264, 1.816, 8.328], [0.001, 6.314, 8.313], [0.001, 2.691, 8.327], [1.277, 1.803, 8.324], [2.551, 2.689, 8.32], [1.27, 5.447, 8.357], [2.569, 6.334, 8.332], [-0.022, 0.111, 9.352], [-2.537, 3.823, 9.352], [2.554, 3.761, 9.404], [0.014, 3.691, 9.532], [-1.285, 8.131, 9.515], [-0.046, 7.215, 9.598], [-2.522, 7.241, 9.555], [3.843, 4.46, 9.54], [1.296, 4.469, 9.538], [-3.856, 8.055, 9.552], [-1.271, 4.532, 9.58], [1.29, 8.078, 9.613], [-1.112, 5.958, 11.137], [-3.44, 5.879, 11.207], [0.873, 3.886, 11.39], [0.399, 1.549, 11.338], [-1.028, 8.526, 11.455], [0.939, 6.003, 12.366], [-1.225, 3.961, 12.554], [-0.063, 10.28, 12.555], [3.177, 4.576, 12.726], [-1.63, 6.711, 13.324], [1.212, 2.985, 13.449], [1.115, 8.517, 13.646], [2.424, 6.614, 14.097], [-4.012, 7.625, 14.308], [-1.35, 9.453, 14.362], [0.406, 6.666, 15.534], [2.132, 4.638, 15.498], [-2.077, 4.96, 15.571], [-1.854, 7.331, 15.575], [1.652, 2.33, 15.611], [-0.672, 2.723, 15.445], [-3.911, 7.543, 16.915], [-1.44, 9.298, 16.97], [2.479, 6.594, 16.888], [1.177, 8.426, 17.682], [-1.427, 6.674, 17.786], [3.732, 4.812, 17.848], [1.128, 3.061, 17.744], [-0.076, 10.208, 18.642], [1.115, 5.685, 18.56], [-1.356, 3.93, 18.615], [2.962, 3.053, 19.996], [-0.422, 8.252, 20.032], [0.478, 1.347, 19.959], [0.701, 3.718, 19.955], [-0.903, 5.944, 19.919], [-3.227, 6.337, 20.085]]}}], "notes_on_the_results": {"notes": ["the search could add or remove atoms at the chemical potentials given, as if from a reservoir, and the interface energy includes what that gained; had the two crystals been their only source, with pure elements left over, the same cells would give 3.67 J/m², or less if those elements reacted in turn"]}, "run_times": ["structure search with the learned potential PET-MAD, 2 runs (238 to 244 atoms): 1,178 to 1,720 s each on 16 vCPUs (AMD EPYC).", "r²SCAN relaxation in our DFT code, 2 runs (238 to 244 atoms): 735 to 893 s each on 16 vCPUs (AMD EPYC).", "r²SCAN single point in our DFT code (238 atoms): 2,132 s on 16 vCPUs (AMD EPYC).", "r²SCAN single point in our DFT code (244 atoms): 194 s on 16 vCPUs (AMD EPYC)."]}